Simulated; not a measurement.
{"formula": "Mg3Ti4(PO4)6", "space_group": "P-1", "property": "orbital make-up of the electronic states", "method": {"name": "r²SCAN+U (U = 1.4 eV on Ti), with Löwdin's projections of the states", "program": "our DFT code", "known_error": "In our tests on eleven compounds of Cr to Ni, VASP's U, which acts on other orbitals than our DFT code's, gave the d states 1 to 9 points more of the valence edge, in one made the lowest empty state another band's, and moved the d states' centre up by up to 0.4 eV and the anion's p down by up to 0.6 in the five where those were compared, while another choice of orbitals often changes a share by 10 to 60% of itself."}, "notes": ["Our DFT code projects the states on free atoms' orbitals, made orthogonal by Löwdin's method, and our own script averages over energy, so counts and shares are approximate.", "A shell's centre is the mean energy of the middle 80% of its filled states, over all its element's atoms, and its marks are the means around their 10% and 90% points. Its count includes its share of the bonds, so a formally empty shell has one too.", "What a shell has below the lowest energy that is counted, as in the 2s bands of N, O and F, is left out, so its count can be short.", "Energies are from the valence-band top, and states are counted down to −12 eV. A shell may have gaps between its marks, so its centre is a mean and needn't be a level. Weight in a distant band can pull a mark far out, and the centre too.", "The U lowers the filled states of the shell that it acts on and raises the empty ones, so these figures depend on its size.", "The shares of the highest filled and the lowest empty state are means over any states that are degenerate with them. Those within 0.3 eV can differ, since a flatter band nearby can outweigh that state.", "The rest of the states lies in shells that aren't named, such as most elements' outer s, or in no orbital, as between the atoms. Most metals' empty p shells aren't projected on, so their neighbours' counts and shares take in part of that weight.", "The remaining notes are on the crystal's structure and ground state.", "r²SCAN+U can choose the wrong magnetic order, or give one to a crystal that really has none.", "A U can give moments to a compound with one d electron that really has none, as it does the metal SrVO₃, and VO₂, whose ions really pair."], "caution": "The crystal's structure or ground state is in some doubt; see the notes after the results.", "values": {"filled_shells": {"Ti 3d": {"electrons_per_atom": 2.1, "centre_eV": -3.34, "lower_mark_eV": -8.3, "upper_mark_eV": 0.0}, "P 3p": {"electrons_per_atom": 1.0, "centre_eV": -7.53, "lower_mark_eV": -8.5, "upper_mark_eV": -4.9}, "O 2p": {"electrons_per_atom": 5.1, "centre_eV": -5.23, "lower_mark_eV": -8.6, "upper_mark_eV": -2.9}}, "shares_within_0.3_eV_of_the_valence_band_top_percent": {"Ti 3d": 83, "O 2p": 13, "P 3p": 1, "the rest": 3}, "shares_within_0.3_eV_of_the_conduction_band_bottom_percent": {"Ti 3d": 86, "O 2p": 8, "P 3p": 2, "the rest": 3}, "shares_of_the_highest_filled_state_percent": {"Ti 3d": 82, "O 2p": 14, "P 3p": 1, "the rest": 3}, "shares_of_the_lowest_empty_state_percent": {"Ti 3d": 86, "O 2p": 8, "P 3p": 1, "the rest": 4}, "other_spins_edge_below_the_valence_band_top_eV": 2.44, "other_spins_edge_above_the_conduction_band_bottom_eV": 0.58, "top_and_bottom_have_opposite_spins": false}, "structure": {"cell": {"a": 6.426, "b": 7.995, "c": 9.346, "alpha": 104.78, "beta": 109.56, "gamma": 100.52}, "sites": [["Mg", "1a", 0, 0, 0], ["Mg", "2i", 0.2789, 0.8105, 0.2846], ["Ti", "2i", 0.0559, 0.723, 0.5258], ["Ti", "2i", 0.3984, 0.4609, 0.1261], ["P", "2i", 0.0807, 0.5854, 0.8328], ["P", "2i", 0.2325, 0.1453, 0.7746], ["P", "2i", 0.3887, 0.2211, 0.3692], ["O", "2i", 0.0199, 0.1873, 0.667], ["O", "2i", 0.0567, 0.5392, 0.6541], ["O", "2i", 0.0941, 0.7766, 0.9128], ["O", "2i", 0.1289, 0.5455, 0.1666], ["O", "2i", 0.2111, 0.9464, 0.7057], ["O", "2i", 0.2365, 0.1915, 0.9463], ["O", "2i", 0.2445, 0.2769, 0.4603], ["O", "2i", 0.2622, 0.0357, 0.2336], ["O", "2i", 0.3021, 0.5359, 0.9199], ["O", "2i", 0.3836, 0.7858, 0.507], ["O", "2i", 0.454, 0.359, 0.2909], ["O", "2i", 0.4562, 0.2572, 0.7735]], "relaxed_in": "r²SCAN+U (U = 1.4 eV on Ti)", "starting_structure": "a calculated one from the Materials Project"}, "ground_state": {"method": "r²SCAN+U", "program": "our DFT code", "energy_above_hull_meV_per_atom": 3, "magnetic_order": "ferromagnetic", "kind_of_order_is_decided_in_this_method": false}, "notes_on_the_results": {"notes": ["The remaining notes are on the crystal's structure and ground state.", "The magnetic order is undecided, since the lowest states are too close to rank with confidence.", "The electrons with a U may settle in several states, and this is the lowest that a search found in this cell."]}, "run_times": {"this_property": ["Our DFT code, r²SCAN+U single point with density of states (37 atoms, 60 k-points, 560-point k-mesh for the density of states, spin-polarised): 5.0 min on 16 vCPUs (AMD EPYC)."]}}